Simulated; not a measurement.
{"formula": "Ag2TeS3", "space_group": "Cc", "property": "surface energy and band edges", "of": {"face": "(0 0 1)", "terminations": ["half a plane of Ag, with S at 1.98 Å beneath it as cut", "half a plane of Ag, with Te at 0.22 Å beneath it as cut"]}, "method": {"name": "r²SCAN on a slab", "program": "dft"}, "notes": ["The cut leaves half of one plane on each side, and a face that ends in a whole plane can have very different values.", "The cut breaks 7.6 Ag–S (2.54 to 2.80 Å) bonds per nm², for the two new faces together.", "The slab's two sides differ, so its energy and stress are their means, and any pair of numbers is in the order of the terminations.", "The slab is bare and stoichiometric. A learned potential (PET-OMat) chose its cut.", "The values leave out spin–orbit coupling.", "The remaining notes are on the crystal's structure and ground state.", "r²SCAN puts Cu's and Ag's filled d levels too high, so such a compound's gap is typically 0.6 to 1.1 eV too narrow, and can close."], "caution": "Some of these results are doubtful; see the notes after them.", "values": {"mean_surface_energy_J_per_m2": null, "ionisation_energy_eV": null, "electron_affinity_eV": null}, "structure": {"cell": {"a": 6.832, "b": 11.562, "c": 7.987, "beta": 115.79}, "sites": [["Ag", "4a", 0, 0.0499, 0], ["Ag", "4a", 0.004, 0.2808, 0.455], ["Te", "4a", 0.0149, 0.3954, 0.9857], ["S", "4a", 0.2308, 0.2287, 0.1007], ["S", "4a", 0.2598, 0.4601, 0.6801], ["S", "4a", 0.281, 0.128, 0.6375]], "relaxed_in": "r²SCAN", "starting_structure": "a measured one from the Crystallography Open Database", "slab": {"atoms": 72, "thickness_A": 21.6, "surface_cell": {"a": 6.71, "b": 11.77, "gamma": 91.2}}}, "ground_state": {"method": "r²SCAN", "program": "dft", "energy_above_hull_meV_per_atom": 0, "magnetic_order": "none"}, "notes_on_the_results": {"notes": ["As cut, the slab has an electric field inside, from a polar cut or from charge that passes between its sides, and it wasn't relaxed. Another termination of this face needn't have one. Such a field tilts a slab's levels, and makes its energy depend on its thickness. So its figures are unreliable, and none is given as a value."], "on_the_method": {"known_error": "None applies, since it gives no value."}}, "run_times": {"this_property": ["The learned potential PET-OMat, first guess at the structure, which DFT may not use (12 atoms): 14 s on 4 vCPUs (AMD EPYC).", "The learned potential PET-OMat, screening and relaxations of candidate slabs, 5 runs (at most 128 atoms): from 69 s (1 face) to 4.9 min (14 faces) on 16 vCPUs (AMD EPYC), summing to 13 min.", "r²SCAN relaxation in a fixed cell, 4 runs (9 k-points, cell with vacuum): from 24 s (24 atoms, 7 steps) to 33 s (36 atoms, 7 steps) on 16 vCPUs (AMD EPYC), summing to 2.0 min.", "r²SCAN single point, 9 runs: from 16 s (12 atoms, 54 k-points) to 36 s (24 atoms, 9 k-points, cell with vacuum) on 4 vCPUs (AMD EPYC), summing to 3.6 min.", "r²SCAN single point, 19 runs: from 12 s (24 atoms, 24 k-points) to 8.3 min (120 atoms, 24 k-points, cell with vacuum) on 16 vCPUs (AMD EPYC), summing to 35 min.", "r²SCAN single point with band energies, 2 runs (36 atoms, 9 k-points, bands at 20 k-points, cell with vacuum): 40 to 42 s each on 16 vCPUs (AMD EPYC).", "r²SCAN single point with band energies, 2 runs (12 atoms, bands at 1 k-point): 11 s (3×3×3 k-mesh) and 14 s (36 k-points) on 4 vCPUs (AMD EPYC).", "HSE06 single point with band energies (12 atoms, 36 k-points, bands at 3 k-points): 38 s on 16 vCPUs (AMD EPYC).", "HSE06 single point, 2 runs (24 atoms, 4 k-points, cell with vacuum): 29 to 32 s each on 16 vCPUs (AMD EPYC).", "Together these used 14 vCPU-hours.", "These runs were for 10 cuts of its faces together."]}}